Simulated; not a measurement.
{"property": "core-level binding energies and their shifts (XPS)", "surface": "Si(111), with one H on each top Si atom", "species": "SiH2 (silylene), after a reaction on the surface. It has become SiH3 (with H from the slab, bonded to the surface's Si). Within the slab 1 Si–H bond opened.", "structure_from": "r²SCAN+rVV10 in our DFT code relaxed it, after a search with a learned potential. That search was for the whole adsorbate and met this product on the way, so other products may lie lower, and the barrier to it wasn't calculated. In that functional it lies at -3.01 eV from the clean slab and the free adsorbate.", "series": ["Core levels of the products of the adsorption of SiHx on Si(111), with one H on each top Si atom, changing the number of H"], "slab": "The slab was cut from the bulk crystal, with 3 bilayers and an H-capped back. The lowest bilayer and its H are held. Here its cell has 55 Si and 20 H in all, on 1.15 nm², which makes 0.87 of the added species per nm².", "definition": "A binding energy is the energy that takes one electron out of that atom's core shell, with the other electrons relaxed and the nuclei held, as in the main line of an X-ray photoelectron spectrum (XPS). It counts from the clean face's vacuum level, with the substrate's own lines held where they are on the clean face, as spectra are aligned in practice. A measured spectrum counts from the sample's Fermi level, and so lies several eV lower, so it's the distances between the lines here, the substrate's included, that compare with one. A shift is this line less the other, so that a positive one is a higher binding energy. Its initial-state part is the change in the depth of the shell's Kohn–Sham level without a hole, and its final-state part is the rest, which is negative where the hole is better screened. Satellites, multiplets and vibrations are left out.", "method": "Plane-wave PAW DFT in VASP 6.6.1, in r²SCAN, HSE06 and PBEsol, all on that one structure, with a cutoff of 450 eV, real-space projectors, Gaussian smearing of 0.05 eV, a shifted 2×2 mesh, and the Coulomb kernel cut off across the vacuum. The PAW files are Si_GW and H. Each energy is the difference of two self-consistent total energies, with and without the hole (ΔSCF). The hole is spherical and has no spin, and the rest of the core is frozen. The runs have no spin. The electron leaves the slab. Our own classical correction turns the thin slab, with a hole in every cell, into a thick solid with one hole. It treats the hole as a charge in a layered dielectric (after Komsa and Pasquarello, Phys. Rev. Lett. 110, 095505, 2013), whose permittivity is the slab's own answer to a field in r²SCAN. With a hole the bands' fillings are held, with few or no empty bands, so VASP's warnings of too few bands and of their order are expected. The energy is minimised until a step gains under 3 meV, or for at most 16 steps (twice, if those still gain over 30), in PBEsol from the ground state's orbitals, and then in each other functional from the last one's. That aims at the state which grows out of the ground state, though where the hole pulls an empty level down, electrons can drift into it. HSE06 took one point of that mesh, plus r²SCAN's change from there to the whole mesh. Charges are Bader's, from critic2, and count the hole's own. They're only a rough guide to a shift, since a hole makes its atom's basin swell, and the border between two atoms of one element moves easily. So a species' gain of Bader electrons overstates what the hole draws from the slab, most of all where its atom is bonded to the surface. A bond here is a distance within about 0.4 Å of the sum of two covalent radii. For H that is 0.3 Å, so a line's fragment may be named without an H that bridges to the surface.", "scale": "The calculation gives only differences, so each functional is made to match one measured line of each element, which no shift depends on: Si 2p3/2 at 107.1 eV in SiH4 gas (our estimate from the 107.3 eV that Ozaki et al., 2016 give for Si 2p, which we take for the doublet's centre).", "known_errors": "Our lab check was on bare and ended faces of Si, Ge, diamond and SiC, small organic molecules on Si and Ge, and bare III–V faces. r²SCAN missed 31 measured shifts between two lines of one element in one sample by 0.12 eV on average, or 25% of their mean size (HSE06 by 0.12 eV and PBEsol by 0.14 eV), and by 0.6 at most, and had the right sign in 24 of the 25 of 0.2 eV or more. It missed 6 distances between lines of unlike elements by 0.17 eV on average, or 0.06% (HSE06 by 0.16 eV and PBEsol by 0.24 eV), and by 0.3 at most. In a change of those from one species or surface to another it missed by 0.23 eV, or 25% of the changes' mean size. That met our own marks. It had no case like this one, with such a species on this sort of substrate, so these values' errors may be larger. On the molecules by which we chose the PAW files, r²SCAN's shifts differed on average from those of all-electron PySCF, whose whole core relaxes, by 0.18 eV for Si (7%; 6 molecules; 0.11 eV in the final-state part alone). In tests on a few insulators and semiconductors, a line moved by 0.03 eV on average and 0.16 at most with the holes twice as far apart, at the same coverage (21 holes, in PBEsol); by 0.03 eV on average and 0.10 at most with a thicker slab (9 holes, in PBEsol); by 0.01 eV on average and 0.08 at most with a finer k-mesh (15 holes, in PBEsol); by 0.03 eV on average and 0.13 at most with a cutoff of 600 eV and exact projectors (9 holes, in r²SCAN). No shift of a surface species from a free molecule was checked against measurements, and such a one also has the error of the face's vacuum level. The lines are for this coverage, and include the field of the species in the other cells. In three PBEsol tests outside metals, a quarter of the coverage moved a line by 0.14 to 0.37 eV, or 14 to 27% of the species' change to the vacuum level. A line also depends on its structure: bonds 0.02 Å shorter moved one molecule's Hf 4f by 0.22 eV.", "substrate": {"about": "Its own lines are of a hole on one atom near the clean slab's middle, which is only 4 Å under its outermost atoms, moved by their initial-state shifts to the mean of that element's atoms there.", "binding_energy_eV": {"Si 2p3/2": {"r²SCAN": 103.99, "HSE06": 104.06, "PBEsol": 104.13}}, "electronic_permittivity_in_the_slab's_middle_in_r²SCAN": 10.5, "change_of_the_vacuum_level_from_the_clean_face's_in_r²SCAN_eV": 0.0}, "lines": [{"line": "Si 2p3/2", "atom": "Si1", "which_is": "Si in SiH3, bonded to 3 H, and to Si of the surface", "atoms_like_it_with_itself": 1, "bond_lengths_ang": {"H": [1.49, 1.49, 1.49], "surface Si": [2.34]}, "height_over_the_clean_face's_outermost_heavy_atom_ang": 2.4, "binding_energy_eV": {"r²SCAN": 104.83, "HSE06": 104.84, "PBEsol": 104.82}, "shifts": [{"from": "the substrate's own line", "eV": {"r²SCAN": 0.84, "HSE06": 0.78, "PBEsol": 0.7}, "initial-state_part_in_r²SCAN_eV": -0.24, "final-state_part_in_r²SCAN_eV": 1.08}, {"from": "free SiH2's Si bonded to 2 H", "eV": {"r²SCAN": -3.46, "HSE06": -3.47, "PBEsol": -3.6}, "initial-state_part_in_r²SCAN_eV": -0.6, "final-state_part_in_r²SCAN_eV": -2.86}], "in_r²SCAN": {"bader_charge_without_and_with_the_hole_e": [1.94, 0.86], "species'_gain_of_bader_electrons_with_the_hole": 0.85, "correction_for_the_hole's_images_already_included_eV": 2.72}}, {"line": "Si 2p3/2", "atom": "Si2", "which_is": "surface Si bonded to 3 Si, and to Si of the species", "atoms_like_it_with_itself": 1, "bond_lengths_ang": {"Si": [2.35, 2.35, 2.35], "species Si": [2.34]}, "height_over_the_clean_face's_outermost_heavy_atom_ang": 0.0, "binding_energy_eV": {"r²SCAN": 104.0, "HSE06": 104.07, "PBEsol": 104.15}, "shifts": [{"from": "the substrate's own line", "eV": {"r²SCAN": 0.01, "HSE06": 0.01, "PBEsol": 0.03}, "initial-state_part_in_r²SCAN_eV": -0.13, "final-state_part_in_r²SCAN_eV": 0.14}], "in_r²SCAN": {"bader_charge_without_and_with_the_hole_e": [-0.11, -1.58], "correction_for_the_hole's_images_already_included_eV": 2.41}}], "agreement_of_the_functionals": {"shifts_whose_sign_they_agree_on": 2, "shifts_whose_sign_they_disagree_on": 0, "other_shifts_within_0.1_eV_of_zero_in_one_or_more": 1, "their_mean_span": "0.10 eV, or 7% of the shifts' mean size"}, "clean_face's_top_atoms'_binding_energies_in_r²SCAN_eV": ["Si bonded to H and 3 Si, 0.0 Å deep: 104.18", "Si bonded to 4 Si, 0.8 Å deep: 104.00"], "structure": {"about": "In Å, with z along the outward normal. The atoms with lines are numbered, and the rest of the species and the slab's nearest atoms follow.", "cell_ang": [[11.531, 0.0, 0.0], [-5.766, 9.986, 0.0], [0.0, 0.0, 22.0]], "atoms": ["Si1 0.00 0.00 0.00", "Si2 0.00 -0.01 -2.34", "H 0.02 1.40 0.50", "H 1.20 -0.71 0.52", "H -1.22 -0.68 0.51", "Si 0.00 -2.22 -3.12", "Si -1.92 1.10 -3.12", "Si 1.92 1.10 -3.12", "H 1.93 3.33 -0.86", "H -3.85 0.00 -0.86", "H -1.93 3.33 -0.86", "H 1.92 -3.34 -0.86", "H 3.85 0.00 -0.86", "H -1.92 -3.34 -0.86"]}, "run_times": ["the ground state of a slab in VASP, in PBEsol and then r²SCAN, with its answer to a field (75 atoms): 405 s on 16 vCPUs (AMD EPYC).", "the ground state of a slab in VASP, in PBEsol and then r²SCAN and then HSE06 (75 atoms): 392 s on 16 vCPUs (AMD EPYC).", "a core hole of a slab in VASP, in PBEsol and then r²SCAN, 2 runs (75 atoms): 185 to 244 s each on 16 vCPUs (AMD EPYC).", "a core hole of a slab in VASP, in PBEsol and then r²SCAN and then HSE06, 2 runs (75 atoms): 287 to 316 s each on 16 vCPUs (AMD EPYC, Intel Xeon)."]}